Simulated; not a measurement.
{"formula": "TaNb2Zn", "space_group": "P4/mmm", "property": "orbital make-up of the electronic states", "method": {"name": "r²SCAN, with Löwdin's projections of the states", "program": "our DFT code", "known_error": "In our tests on 61 crystals, our DFT code and VASP agreed within 0.05 eV on a centre and 1 point on a share nine times in ten, but another choice of orbitals often changes a share by 10 to 60% of itself, and typically moves a centre by 0.1 eV, or by 0.3 for an early metal's d and 0.7 for a metal's p."}, "notes": ["Our DFT code projects the states on free atoms' orbitals, made orthogonal by Löwdin's method, and our own script averages over energy, so counts and shares are approximate.", "A shell's centre is the mean energy of the middle 80% of its filled states, over all its element's atoms, and its marks are the means around their 10% and 90% points. Its count includes its share of the bonds, so a formally empty shell has one too.", "In our tests against measurement (in arXiv:1505.05245 and arXiv:2007.11150), r²SCAN put the d states of Zn and Cd 1.6 to 3.2 eV too high.", "Energies are from the Fermi level, and states are counted down to −17 eV. A shell may have gaps between its marks, so its centre is a mean and needn't be a level. Weight in a distant band can pull a mark far out, and the centre too.", "Densities of states are of both spins, and are converged to about 5%, except beside narrow peaks and in dips. Those at the Fermi level are averaged over about 0.1 eV, so beside a steep edge they take in its tail.", "The rest of the states lies in shells that aren't named, such as most elements' outer s, or in no orbital, as between the atoms. Most metals' empty p shells aren't projected on, so their neighbours' counts and shares take in part of that weight.", "These states are calculated without spin–orbit coupling, which would split Ta 5d."], "structure": {"cell": {"a": 3.362, "c": 6.017}, "sites": [["Ta", "1a", 0, 0, 0], ["Nb", "2h", 0.5, 0.5, 0.2557], ["Zn", "1b", 0, 0, 0.5]], "relaxed_in": "r²SCAN", "starting_structure": "a calculated one from the Alexandria database"}, "values": {"filled_shells": {"Ta 5d": {"electrons_per_atom": 4.1, "centre_eV": -1.77, "lower_mark_eV": -3.6, "upper_mark_eV": -0.5}, "Nb 4d": {"electrons_per_atom": 4.5, "centre_eV": -1.85, "lower_mark_eV": -4.2, "upper_mark_eV": -0.4}, "Zn 3d": {"electrons_per_atom": 9.9, "centre_eV": -7.14, "lower_mark_eV": -7.3, "upper_mark_eV": -7.0}}, "states_at_the_fermi_level_per_eV_per_atom": 0.83, "mean_states_per_eV_per_atom_in_ranges_from_the_fermi_level": {"−1.5 to 0 eV": 1.14, "−0.3 to 0 eV": 0.92, "0 to 0.3 eV": 0.59, "0 to 1.5 eV": 0.71}, "shares_at_the_fermi_level_percent": {"Nb 4d": 61, "Ta 5d": 19, "Zn 3d": 1, "the rest": 19}, "states_at_the_fermi_level_per_eV_per_atom_of_its_element": {"Ta 5d": 0.64, "Nb 4d": 1.01, "Zn 3d": 0.02}}, "ground_state": {"method": "r²SCAN", "program": "our DFT code", "energy_above_hull_meV_per_atom": 57, "magnetic_order": "none"}, "notes_on_the_results": {"notes": ["Within 1.5 eV of the Fermi level the density of states, per eV and atom and averaged over about 0.1 eV, is highest (1.69) at −1.25 eV. It stays above half of that from −2.12 to −0.03 eV, which reaches beyond those 1.5 eV. Within 1.5 eV of the Fermi level it is lowest (0.40) at +0.30 eV."]}, "run_times": {"this_property": ["Our DFT code, r²SCAN single point with density of states (4 atoms, 726 k-points, 4,400-point k-mesh for the density of states): 13 s on 4 vCPUs (AMD EPYC)."]}}